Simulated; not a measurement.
{"material": "amorphous SiO₂/largely crystalline HfO₂ with an oxide layer of 75% P and 25% Pr", "family": "dipole layers between amorphous silica and largely crystalline hafnia", "design": {"dopant": "P", "codopant": "Pr", "share": 25}, "added_cations_1e14_per_cm2": {"P": 5.44, "Pr": 1.81}, "method": "Learned potentials made this structure. NEP89 quenched the two films, and PET-MAD relaxed them, and then, with every mass set to 25 u, melted the middle of the stack at 5000 K, held it at 3200 K for 4.5 ps, cooled it to 1400 K in 9 ps and then to 100 K, and relaxed it. r²SCAN in our DFT code at 500 eV (PAW, Γ point, dipole correction) then relaxed it for up to 12 steps, towards 0.12 eV/Å. Atoms tagged 0 stayed where the potentials put them, and those tagged 2 moved as one body. The undoped stacks' and crystalline oxides' values were calculated beforehand in our DFT code, with the same PAW files. A threshold shift is the vacuum step of a blank, which is the same stack with a layer of HfO₂, less this stack's. The learned potential is poor for open 4f shells, so it melted La in place of Pr, and only the DFT relaxation tells the two apart. There Pr is trivalent, with its 4f electrons held in the core, so their levels are left out of the gap. In trials with P alone, no chain of bonds joined the silica to the hafnia in 3 of 16 cells. The shift of such a cell is that of two separate faces with the oxide between them, and not of a bonded gate stack.", "check_against_measurements": "This method missed its check: for six elements, differences between mean shifts were 0.32 V off, where 0.25 was allowed and predicting no change gives 0.44. That supports a large change's direction, and not its size. The other quantities are unchecked. No measured shift was compared for P. No measured shift was compared for Pr.", "limits": "There is no silicon channel, gate metal or fixed charge, and the layer was put at the interface by hand. The potentials have no explicit long-range electrostatics. PET-MAD's energies favour large dipoles more than r²SCAN's do, so it probably exaggerates differences between layers. The slab's free faces can set its gap. The melt's height is fixed by an assumed volume for each oxide, which the added thickness mostly repeats.", "note": "This is one small glass. Its step scatters from glass to glass by 0.6 to 1.2 V, depending on the layer, so only the mean of many is a prediction. A state's shares are as our DFT code divides it among the atoms, and another division would give other shares.", "caution": "Some of these results are doubtful; see the notes after them.", "zero_of_the_shifts": "The blank only adds HfO₂ to HfO₂, which should shift nothing, yet its vacuum step lies 0.26 ± 0.05 V from that of the stack with no layer, for an unknown cause. So the zero of these shifts is unsure by about that much, and those from the blank were mostly more negative than the measured ones.", "threshold_shift_of_all_cells_V": {"mean": -0.481, "standard_error": 0.098, "cells": 127, "mean_from_the_stack_with_no_layer": -0.208}, "r2SCAN": {"vacuum_step_hafnia_less_silica_eV": -1.934, "slab_gap_eV": 2.873, "highest_filled_state_shares": {"Si": 0.03, "O": 0.95, "Hf": 0.01, "P": 0.0, "Pr": 0.01}, "lowest_empty_state_shares": {"Si": 0.0, "O": 0.4, "Hf": 0.6, "P": 0.0, "Pr": 0.0}, "threshold_shift_V": 0.774, "largest_force_left_eV_per_angstrom": 0.113, "dopants": {"P": {"effective_coordination_number": 3.94, "oxygen_bond_angstrom": 1.538, "share_of_its_oxygens_on_Si": 0.09, "share_of_its_oxygens_on_Hf": 0.74}, "Pr": {"effective_coordination_number": 4.33, "oxygen_bond_angstrom": 2.335, "share_of_its_oxygens_on_Si": 0.3, "share_of_its_oxygens_on_Hf": 0.5}}, "Si_O_Si_bridges": 44, "oxygens_on_one_Si": 8, "O_O_bonds": 0}, "structure_from_the_learned_potentials": {"cell_angstrom": [10.5, 10.5, 31.0], "elements": "Si Si O O Si O Si O Si Si O O O O O O Si O O Si O O Si O O O O O Si O O O O Si O O Si Si O O Si O Si Si O O Si Si O O O O O O Si O O O O O O O Si O O Si O Si Si O O Si O O O O O O Hf O Hf O O O Hf O O O O O O O Hf O O Hf O O O Hf O Hf Hf Hf Hf O Hf O Hf Hf O Hf O O O O O Hf O O Hf Hf O O Hf Hf O O O O O O O O O Hf Hf O O O Hf O Hf Hf P P O Pr O O P P Pr O O P P O O O O O O O O O O O O O", "tags": "01010000111000011101111001001111111001100001110001010110001110011110111022211112211121111122122211112122122121122121211221212111121112221121111211111111111111111111111111", "positions_angstrom": [[4.026, 0.804, 6.429], [8.006, 2.78, 12.277], [7.85, 9.579, 5.583], [7.982, 6.318, 10.105], [6.425, 9.243, 6.341], [7.815, 1.216, 8.797], [9.622, 6.257, 6.258], [5.628, 2.714, 9.076], [1.725, 7.829, 13.509], [2.881, 2.566, 11.113], [9.975, 5.986, 11.767], [0.784, 2.546, 5.738], [5.471, 4.987, 5.79], [0.204, 5.222, 5.558], [9.85, 6.064, 7.877], [5.836, 7.838, 9.805], [6.521, 1.549, 9.788], [2.076, 9.813, 9.766], [6.724, 6.075, 7.85], [6.524, 6.421, 9.421], [9.912, 4.43, 9.737], [3.536, 3.899, 10.489], [0.436, 1.557, 12.455], [9.876, 7.841, 5.911], [8.093, 5.905, 5.749], [5.764, 0.696, 13.603], [2.8, 4.302, 5.677], [1.184, 4.244, 7.751], [8.942, 5.213, 10.784], [7.12, 1.95, 11.223], [1.389, 6.092, 9.796], [2.344, 1.838, 9.762], [7.494, 9.11, 14.173], [4.716, 4.052, 9.381], [5.598, 5.238, 10.001], [3.598, 0.368, 7.963], [8.024, 10.09, 8.707], [0.83, 6.696, 11.221], [1.922, 6.599, 12.401], [4.524, 2.376, 6.273], [1.084, 0.961, 6.041], [5.212, 10.276, 5.957], [9.383, 9.387, 6.153], [6.305, 9.223, 10.538], [9.518, 2.247, 12.41], [4.053, 1.954, 12.066], [1.238, 4.073, 6.139], [2.177, 0.593, 8.751], [4.113, 4.438, 7.93], [4.846, 9.004, 14.445], [6.049, 7.687, 5.942], [0.207, 7.912, 13.989], [2.629, 0.649, 5.561], [7.917, 9.427, 10.182], [6.086, 9.588, 13.611], [6.734, 9.429, 7.943], [9.28, 9.691, 7.758], [1.032, 0.646, 7.629], [0.418, 0.335, 11.419], [1.582, 2.667, 12.099], [0.395, 8.214, 10.878], [10.432, 10.447, 5.46], [4.257, 4.004, 6.373], [5.67, 0.166, 10.038], [7.381, 2.76, 13.723], [1.309, 9.508, 11.167], [2.138, 9.147, 12.537], [0.467, 5.274, 8.771], [4.532, 1.715, 13.618], [5.977, 9.033, 12.078], [0.751, 0.868, 13.924], [6.55, 6.152, 6.256], [5.43, 9.942, 24.728], [7.895, 8.523, 23.386], [2.88, 10.066, 24.841], [0.809, 1.259, 19.401], [7.781, 1.962, 21.449], [0.144, 1.304, 22.813], [2.36, 2.731, 19.421], [10.403, 10.094, 24.884], [9.731, 1.52, 24.531], [8.284, 7.919, 16.928], [0.133, 8.432, 22.785], [0.535, 5.15, 16.392], [9.498, 4.857, 24.399], [1.663, 2.462, 15.548], [5.387, 4.793, 16.571], [0.206, 5.017, 22.749], [3.733, 6.088, 17.86], [3.984, 2.826, 20.801], [2.991, 6.724, 24.769], [7.919, 4.671, 23.215], [9.667, 1.746, 20.717], [0.495, 3.182, 24.678], [8.364, 6.549, 24.859], [6.651, 10.128, 23.158], [7.822, 10.324, 17.502], [4.634, 10.277, 16.98], [5.267, 5.086, 22.718], [2.526, 7.222, 19.281], [5.459, 1.467, 22.923], [5.825, 8.268, 20.561], [4.134, 8.406, 24.28], [1.824, 3.178, 23.152], [3.814, 8.59, 16.007], [2.647, 8.433, 22.865], [1.536, 10.129, 23.235], [9.353, 6.553, 20.53], [4.186, 1.22, 24.532], [6.799, 3.557, 15.377], [2.408, 8.505, 17.642], [9.556, 8.198, 24.436], [0.304, 6.609, 24.74], [5.412, 8.318, 22.621], [2.725, 4.971, 22.925], [6.223, 10.209, 21.186], [5.712, 1.91, 25.54], [4.512, 4.87, 20.835], [3.174, 3.234, 17.768], [8.582, 3.129, 25.24], [6.86, 6.498, 23.342], [0.437, 5.021, 20.611], [7.97, 1.039, 23.81], [7.504, 8.545, 19.27], [4.254, 5.107, 24.434], [7.858, 5.301, 19.84], [6.858, 6.586, 21.22], [4.557, 9.218, 19.232], [1.349, 6.849, 21.116], [3.411, 3.184, 24.603], [1.465, 9.002, 19.868], [4.206, 6.932, 20.457], [2.592, 4.872, 20.036], [5.483, 6.936, 24.716], [2.664, 1.315, 23.011], [1.618, 6.633, 23.171], [5.956, 1.854, 20.818], [9.16, 3.959, 20.52], [5.943, 4.462, 25.22], [1.065, 3.085, 21.203], [1.15, 10.209, 18.105], [9.543, 10.222, 21.015], [10.207, 8.427, 20.623], [6.772, 2.976, 24.301], [0.048, 5.122, 17.806], [8.655, 1.223, 17.488], [1.849, 10.443, 16.035], [8.662, 7.251, 14.667], [4.811, 3.026, 14.555], [2.671, 7.505, 14.783], [8.319, 8.908, 18.028], [1.855, 1.083, 15.003], [2.921, 4.338, 15.959], [6.242, 3.95, 20.252], [6.189, 6.091, 18.602], [4.466, 0.064, 18.455], [5.232, 6.074, 17.413], [9.028, 5.244, 18.039], [7.658, 5.182, 15.021], [5.482, 1.084, 18.975], [5.352, 7.339, 16.548], [3.044, 0.641, 18.729], [0.553, 3.902, 18.653], [3.227, 0.939, 14.294], [8.034, 4.285, 11.701], [10.051, 0.81, 17.055], [7.887, 2.179, 16.58], [0.73, 6.288, 18.656], [8.607, 1.719, 18.923], [9.804, 9.061, 18.538]]}, "structure_after_r2SCAN": {"cell_angstrom": [10.5, 10.5, 31.0], "elements": "Si Si O O Si O Si O Si Si O O O O O O Si O O Si O O Si O O O O O Si O O O O Si O O Si Si O O Si O Si Si O O Si Si O O O O O O Si O O O O O O O Si O O Si O Si Si O O Si O O O O O O Hf O Hf O O O Hf O O O O O O O Hf O O Hf O O O Hf O Hf Hf Hf Hf O Hf O Hf Hf O Hf O O O O O Hf O O Hf Hf O O Hf Hf O O O O O O O O O Hf Hf O O O Hf O Hf Hf P P O Pr O O P P Pr O O P P O O O O O O O O O O O O O", "tags": "01010000111000011101111001001111111001100001110001010110001110011110111022211112211121111122122211112122122121122121211221212111121112221121111211111111111111111111111111", "positions_angstrom": [[4.026, 0.804, 6.429], [7.952, 2.844, 12.232], [7.85, 9.579, 5.583], [8.0, 6.378, 10.083], [6.425, 9.243, 6.341], [7.815, 1.216, 8.797], [9.622, 6.257, 6.258], [5.628, 2.714, 9.076], [1.7, 7.91, 13.527], [2.833, 2.646, 11.038], [9.962, 6.003, 11.761], [0.784, 2.546, 5.738], [5.471, 4.987, 5.79], [0.204, 5.222, 5.558], [9.85, 6.064, 7.877], [5.826, 7.842, 9.82], [6.516, 1.551, 9.778], [2.088, 9.832, 9.784], [6.724, 6.075, 7.85], [6.53, 6.438, 9.416], [9.909, 4.437, 9.733], [3.498, 3.972, 10.423], [0.387, 1.65, 12.371], [9.876, 7.841, 5.911], [8.093, 5.905, 5.749], [5.717, 0.894, 13.557], [2.8, 4.302, 5.677], [1.184, 4.244, 7.751], [8.936, 5.249, 10.754], [7.07, 1.959, 11.228], [1.371, 6.104, 9.813], [2.324, 1.874, 9.712], [7.397, 9.326, 14.154], [4.732, 4.066, 9.369], [5.625, 5.238, 9.999], [3.598, 0.368, 7.963], [8.024, 10.09, 8.707], [0.816, 6.722, 11.234], [1.882, 6.647, 12.451], [4.524, 2.376, 6.273], [1.084, 0.961, 6.041], [5.212, 10.276, 5.957], [9.383, 9.387, 6.153], [6.279, 9.247, 10.522], [9.46, 2.307, 12.327], [4.013, 2.059, 11.986], [1.238, 4.073, 6.139], [2.177, 0.593, 8.751], [4.113, 4.438, 7.93], [4.711, 9.244, 14.359], [6.049, 7.687, 5.942], [0.19, 8.036, 14.002], [2.629, 0.649, 5.561], [7.897, 9.438, 10.187], [6.0, 9.779, 13.559], [6.734, 9.429, 7.943], [9.28, 9.691, 7.758], [1.032, 0.646, 7.629], [0.409, 0.375, 11.402], [1.518, 2.767, 11.995], [0.396, 8.247, 10.898], [10.432, 10.447, 5.46], [4.257, 4.004, 6.373], [5.651, 0.179, 9.997], [7.358, 2.917, 13.693], [1.306, 9.547, 11.178], [2.137, 9.205, 12.551], [0.467, 5.274, 8.771], [4.483, 1.91, 13.542], [5.916, 9.134, 12.062], [0.701, 1.055, 13.875], [6.55, 6.152, 6.256], [5.292, 10.426, 24.613], [7.757, 9.006, 23.27], [2.742, 10.549, 24.726], [0.729, 1.689, 19.318], [7.677, 2.381, 21.337], [0.006, 1.796, 22.706], [2.275, 3.18, 19.286], [10.265, 10.577, 24.769], [9.593, 2.003, 24.416], [8.233, 8.27, 16.848], [0.001, 8.877, 22.682], [0.46, 5.483, 16.295], [9.36, 5.34, 24.284], [1.659, 2.818, 15.318], [5.229, 5.191, 16.369], [0.071, 5.488, 22.64], [3.591, 6.49, 17.68], [3.908, 3.298, 20.666], [2.853, 7.207, 24.654], [7.781, 5.154, 23.1], [9.567, 2.182, 20.604], [0.357, 3.666, 24.563], [8.226, 7.032, 24.744], [6.513, 10.611, 23.043], [7.743, 10.697, 17.372], [4.542, 10.68, 16.829], [5.126, 5.564, 22.598], [2.406, 7.617, 19.165], [5.321, 1.95, 22.808], [5.706, 8.739, 20.444], [3.996, 8.889, 24.165], [1.686, 3.662, 23.037], [3.728, 8.9, 15.954], [2.509, 8.916, 22.75], [1.398, 10.612, 23.12], [9.237, 6.989, 20.421], [4.048, 1.703, 24.417], [6.684, 3.851, 15.233], [2.308, 8.903, 17.565], [9.418, 8.682, 24.321], [0.166, 7.092, 24.625], [5.262, 8.8, 22.506], [2.587, 5.454, 22.81], [6.105, 10.667, 21.065], [5.574, 2.393, 25.425], [4.447, 5.335, 20.682], [3.048, 3.676, 17.637], [8.444, 3.612, 25.125], [6.722, 6.981, 23.227], [0.329, 5.456, 20.506], [7.832, 1.522, 23.695], [7.396, 8.93, 19.148], [4.116, 5.59, 24.319], [7.764, 5.733, 19.731], [6.726, 7.043, 21.103], [4.503, 9.689, 19.097], [1.227, 7.295, 21.0], [3.273, 3.667, 24.488], [1.368, 9.431, 19.777], [4.104, 7.395, 20.314], [2.501, 5.339, 19.913], [5.345, 7.419, 24.601], [2.526, 1.798, 22.896], [1.48, 7.116, 23.056], [5.858, 2.302, 20.675], [9.053, 4.395, 20.41], [5.805, 4.945, 25.105], [0.974, 3.549, 21.094], [1.062, 10.642, 18.024], [9.473, 10.659, 20.921], [10.109, 8.858, 20.513], [6.634, 3.46, 24.186], [-0.043, 5.503, 17.702], [8.56, 1.604, 17.385], [1.78, 10.823, 16.006], [8.598, 7.511, 14.655], [4.728, 3.278, 14.414], [2.65, 7.604, 14.82], [8.236, 9.291, 17.919], [1.815, 1.391, 14.905], [2.81, 4.762, 15.754], [6.185, 4.377, 20.201], [6.017, 6.346, 18.5], [4.389, 0.515, 18.296], [5.099, 6.428, 17.278], [8.936, 5.624, 17.921], [7.561, 5.45, 14.868], [5.396, 1.549, 18.811], [5.321, 7.746, 16.522], [2.967, 1.08, 18.595], [0.451, 4.304, 18.575], [3.18, 1.143, 14.222], [7.972, 4.322, 11.605], [9.964, 1.225, 16.953], [7.777, 2.563, 16.502], [0.614, 6.694, 18.524], [8.501, 2.085, 18.825], [9.709, 9.474, 18.443]]}, "notes_on_the_results": {"known_limit": "Where our DFT code holds a lanthanide's 4f shell in the core, it uses pslibrary's PAW files with an added f projector. That projector was set by agreement with VASP, so a repeat in VASP isn't wholly independent. "}, "run_times": ["melt and quench of 2 cells with the learned potential PET-MAD, 64 runs (170 atoms): 2,153 to 7,219 s each on 4 vCPUs (AMD EPYC, Intel Xeon).", "r²SCAN relaxation in our DFT code, 128 runs (170 atoms): 154 to 1,458 s each on 16 vCPUs (AMD EPYC, Intel Xeon).", "HSE06 single point in our DFT code, 4 runs (170 atoms): 589 to 889 s each on 16 vCPUs (AMD EPYC, Intel Xeon)."]}